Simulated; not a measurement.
{"formula": "RbCaRuCl6", "space_group": "P312", "property": "refractive index and optical absorption", "method": {"name": "r²SCAN+rVV10 by independent particles, moved to HSE06's gap, without excitons, local fields, phonons or spin–orbit coupling", "program": "dft", "known_error": "We have no test on magnets, and in our tests on 54 other crystals with direct gaps over 1.2 eV, it missed the refractive index measured below the gap by 3% on average."}, "notes": ["The onsets share the error of HSE06's gap. In our one test on a magnet of a 4d or 5d metal HSE06's gap was about 2 eV wider than the measured one, and in 44 magnetic insulators of 3d metals it missed by 0.7 eV on average.", "The remaining notes are on the crystal's structure and ground state.", "Without a U, the gap in r²SCAN+rVV10 of a compound with moments on an open d shell can be several times too narrow.", "r²SCAN+rVV10 can choose the wrong magnetic order, or give one to a crystal that really has none."], "caution": "Some of these results are doubtful; see the notes after them.", "values": {"refractive_index_at_long_wavelengths": 1.73, "electronic_permittivity": 2.99, "refractive_index_at_589_nm": 1.78, "refractive_index_at_589_nm_by_polarisation": {"across c": 1.8, "along c": 1.75}, "birefringence_at_long_wavelengths": 0.028, "birefringence_at_589_nm": 0.062, "abbe_number": null, "onset_of_direct_absorption_at_1_per_μm_eV": 2.27, "onset_above_band_gap_eV": 0.05, "onset_of_direct_absorption_at_10_per_μm_eV": 4.25, "direct_absorption_at_589_nm_per_μm": 0, "efficiency_of_an_ideal_solar_cell_0.5_μm_thick_by_direct_absorption_percent": 6.0}, "structure": {"cell": {"a": 6.63, "c": 7.112}, "sites": [["Rb", "1a", 0, 0, 0], ["Ca", "1d", "1/3", "2/3", 0.5], ["Ru", "1f", "2/3", "1/3", 0.5], ["Cl", "6l", 0.3782, 0.0389, 0.6953]], "relaxed_in": "r²SCAN+rVV10", "starting_structure": "a calculated one from the Alexandria database"}, "ground_state": {"method": "r²SCAN+rVV10", "program": "dft", "energy_above_hull_meV_per_atom": 69, "magnetic_order": "antiferromagnetic", "kind_of_order_is_decided_in_this_method": false}, "notes_on_the_results": {"notes": ["Every transition is moved up by 1.53 eV, which makes the least direct gap 2.22 eV, as in HSE06. That is also its band gap.", "The transition across r²SCAN+rVV10's least direct gap is forbidden or nearly so: its Kane energy 2|p|²/m is under 0.01 eV. No transition at that point up to 3.0 eV higher has a mean Kane energy of 1 eV.", "Some polarisation reaches 1 per μm at 2.25 eV, but from 2.79 to 3.38 eV none does, and only at 3.41 eV do they all. By axis, it is first reached at 2.26 eV across c and 3.39 eV along c. In between, the strongest absorption falls back to 0.00 per μm, at 2.94 eV.", "Up to 9 eV, the mean ε₂, smoothed by 0.1 eV, has peaks of 0.69 at 4.3 eV, 0.99 at 5.0 eV, 3.7 at 6.3 eV and 5.1 at 7.6 eV.", "The mean index rises by 0.0372 from 656 to 486 nm, for an Abbe number of 21.1, which doesn't count, since the crystal absorbs at or near those wavelengths.", "Sunlight (AM1.5G) offers 10.3 mA/cm² above the band gap of 2.22 eV, of which a film 500 nm thick on a mirror, with no reflection at its front, absorbs 3.5. With only the radiative loss of a perfect absorber with that gap, a film's efficiency would be 6.0%. That is as uncertain as the absorption near the edge.", "The shift exceeds the gap that it corrects, so the strength of the absorption near the edge is uncertain. Where that absorption is strong, the index is uncertain too, even at long wavelengths. In a magnet one shift for all transitions is crude, and those within an ion's own shell, which colour many such crystals, are missing.", "The order of its spins splits polarisations that the given structure makes alike, so the spread of the onsets is unsure, and the birefringence may owe something to that order.", "A weaker band lies below the main absorption, and the onset at 1 per μm may be either's.", "The remaining notes are on the crystal's structure and ground state.", "The magnetic order is undecided, since the lowest states are too close to rank with confidence.", "The gap depends on the order: in r²SCAN+rVV10 and on the same k-points, another state, with a net moment of 1.0 μB per formula unit, has a gap that is 0.15 eV narrower.", "The ground state leaves out spin–orbit coupling, which is strong on Ru, and can change or remove the moments, and with them the order and any gap."]}, "run_times": {"this_property": ["HSE06 single point with band energies (18 atoms, 18 k-points, bands at 5 k-points, spin-polarised): 1.9 min on 16 vCPUs (Intel Xeon).", "r²SCAN+rVV10 single point with independent-particle optics (18 atoms, 96 k-points, 192 bands, k·p interpolation between the k-points, spin-polarised): 2.4 min on 16 vCPUs (Intel Xeon).", "r²SCAN+rVV10 single point with independent-particle optics (18 atoms, 96 k-points, 1 k-point for the optics, 49 empty bands, spin-polarised): 78 s on 16 vCPUs (Intel Xeon).", "Together these used 90 vCPU-minutes."]}}